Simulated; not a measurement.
{"formula": "BaZnF6", "space_group": "R-3m", "property": "effective masses", "method": {"name": "r²SCAN without spin–orbit coupling or phonons, as the bare bands' conductivity masses, averaged over each edge's carriers at 300 K", "program": "The DFT code and BoltzTraP2 26.3.1"}, "notes": ["A carrier's mass is the harmonic mean over directions.", "The distance to the next band is the least at one k-point, among the states within 0.1 eV of the edge.", "The moments are held in their order, which a real crystal may have lost at 300 K. Another order, even of nearly the same energy, can halve or double a heavy mass.", "Values are capped at 50 mₑ. A heavier mass is only rough, and the interpolation's noise can make it far too light.", "The magnetic cell is 4 times as large as the crystal's primitive cell. That folds the bands, so the next band can be the same one, brought from another wavevector.", "The remaining notes are on the crystal's structure and ground state.", "r²SCAN can choose the wrong magnetic order, or give one to a crystal that really has none."], "caution": "Some of these results are doubtful; see the notes after them.", "structure": {"cell": {"a": 7.42, "c": 7.068}, "sites": [["Ba", "3a", 0, 0, 0], ["Zn", "3b", 0, 0, 0.5], ["F", "18h", 0.1158, 0.8842, 0.661]], "relaxed_in": "r²SCAN", "starting_structure": "a calculated one from the Alexandria database"}, "values": {"electron_mass_mₑ": 11, "electron_masses_by_direction_mₑ": {"in the ab plane": 7.7, "along c": "over 50"}, "electron_density_of_states_mass_mₑ": 13, "effective_density_of_conduction_states_at_300_K_per_cm3": 1.2e+21, "distance_to_the_next_conduction_band_of_its_spin_eV": 0.0, "hole_mass_mₑ": 3.9, "hole_masses_by_direction_mₑ": {"in the ab plane": 2.6, "along c": "over 50"}, "hole_density_of_states_mass_mₑ": 4.8, "effective_density_of_valence_states_at_300_K_per_cm3": 2.6e+20, "distance_to_the_next_valence_band_of_its_spin_eV": 0.13}, "ground_state": {"method": "r²SCAN", "program": "dft", "energy_above_hull_meV_per_atom": 75, "magnetic_order": "antiferromagnetic"}, "notes_on_the_results": {"notes": ["Electrons: 7.65 mₑ in the ab plane and 72 along c, with a harmonic mean of 10.9. Their density-of-states mass, with all bands and valleys, is 12.9 mₑ. At the edge's own wavevector, the next band of its spin lies 0.12 eV higher. Among the states within 0.1 eV of the edge, that vertical distance falls to zero.", "Holes: 2.61 mₑ in the ab plane and 510 along c, with a harmonic mean of 3.90. Their density-of-states mass, with all bands and valleys, is 4.76 mₑ. At the edge's own wavevector, the next band of its spin lies 0.17 eV lower. Among the states within 0.1 eV of the edge, that vertical distance falls to about 0.13 eV.", "The gap of these bands, 0.44 eV, is well under HSE06's, 1.85, so their edges may be other states than the real ones, or have other shapes.", "The remaining notes are on the crystal's structure and ground state.", "In r²SCAN, a gap as narrow as this crystal's is often half the real one, or less."], "on_the_method": {"known_error": "We have no test on magnets or on bands as narrow as its electrons' and holes', whose masses depend strongly on the functional, and whose real carriers often hop as small polarons."}}, "run_times": {"this_property": ["r²SCAN single point with band energies, 6 runs (32 atoms, 108 k-points, spin-polarised): from 32 s (bands at 28 k-points) to 86 s (bands at 169 k-points) on 16 vCPUs (AMD EPYC), summing to 7.0 min.", "BoltzTraP2, band interpolation and Boltzmann transport (32 atoms, 28 bands, 157 irreducible k-points): 9 s on 4 vCPUs (AMD EPYC).", "Together these used 1.9 vCPU-hours."]}}